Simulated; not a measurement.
{"formula": "CaAs2O6", "space_group": "P6_3/mcm", "property": "spin–orbit splittings at the band edges", "method": {"name": "r²SCAN with spin–orbit coupling", "program": "dft", "known_error": "In our tests on 11 semiconductors with no atom heavier than tellurium, r²SCAN's split-off energies were typically 5% under the measured ones (in Carrier and Wei, arXiv:cond-mat/0403409), while its gaps are usually too narrow, and its spin splittings have had only one test against measurement (Sakano et al., arXiv:1205.3005)."}, "notes": ["The bands, and so the gap, were made self-consistent with spin–orbit coupling, with no atom moved.", "The crystal has an inversion, which with time reversal keeps every level twofold, so no band's spins are split.", "The remaining notes are on the crystal's structure and ground state.", "The gap in r²SCAN is typically 20 to 30% too narrow, by our tests."], "structure": {"cell": {"a": 4.831, "c": 10.293}, "sites": [["Ca", "2a", 0, 0, 0.25], ["As", "4d", "1/3", "2/3", 0], ["O", "12k", 0.3762, 0, 0.1]], "relaxed_in": "r²SCAN", "starting_structure": "a guess, made by putting other elements into another crystal's structure, and relaxing or resizing it with learned potentials"}, "values": {"r²SCAN_gap_without_the_coupling_eV": 4.43, "r²SCAN_gap_with_the_coupling_eV": 4.43, "valence_top_at": "K", "conduction_bottom_at": "Γ", "valence_spin_splitting_meV": 0, "valence_spin_splitting_coefficient_α_eV_Å": 0, "conduction_spin_splitting_meV": 0, "conduction_spin_splitting_coefficient_α_eV_Å": 0}, "ground_state": {"method": "r²SCAN", "program": "dft", "energy_above_hull_meV_per_atom": 6, "magnetic_order": "none"}, "notes_on_the_results": {"notes": ["Without the coupling, neither edge is a threefold level that lies clear of the other bands, so no split-off energy is given.", "The remaining notes are on the crystal's structure and ground state.", "The crystal lies 6 meV per atom above another structure of this formula, one from the Materials Project in space group P-31m."]}, "run_times": {"this_property": ["r²SCAN+SOC single point with band energies (18 atoms, 75 k-points, with a search for the band edges over many further k-points): 9 s on 16 vCPUs (AMD EPYC)."]}}